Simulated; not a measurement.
{"formula": "Ag2MgSiS4", "space_group": "I-4", "property": "shifts of the vibrations at Γ with pressure", "method": {"name": "harmonic modes at Γ, from force constants by perturbation theory in r²SCAN, in cells with 2% less and more volume, with the shape and atoms relaxed", "program": "The DFT code, with our own scripts for the modes and their slopes", "known_error": "In our tests on 14 insulators without moments, half of 62 measured slopes, all under 10 cm⁻¹ per GPa, were met within 0.4, and nine in ten within 1.1."}, "notes": ["A Grüneisen parameter is −d ln ν/d ln V, and a slope is that times the frequency over the bulk modulus, both at zero pressure and 0 K.", "Under 50 cm⁻¹ neither a Grüneisen parameter nor a slope counts as a value, since a small error in the forces can change them much.", "In our tests, two codes' Grüneisen parameters differed by up to 0.15 for lines above 170 cm⁻¹, and mostly by up to 0.4 for those from 90 to 150, and none under 90 was compared. For a line near 90 cm⁻¹ that pressure softens fast, they were −5.9 and −4.4.", "Polar modes are taken at their transverse frequencies.", "The remaining notes are on the crystal's structure and ground state.", "r²SCAN puts Cu's and Ag's filled d levels too high, so such a compound's gap is typically 0.6 to 1.1 eV too narrow, and can close."], "values": {"highest_mode_slope_cm-1_per_GPa": 7.9, "highest_mode_gruneisen_parameter": 1.0, "least_gruneisen_parameter_of_modes_from_50_cm-1": 0.51, "modes": [{"frequency_cm-1": 32, "symmetry": "E", "allowed_in": "Raman and infrared", "gruneisen_parameter": null, "slope_cm-1_per_GPa": null, "kinetic_energy_and_motion": "Ag 82%, S 15%"}, {"frequency_cm-1": 55, "symmetry": "B", "allowed_in": "Raman and infrared", "gruneisen_parameter": 1.4, "slope_cm-1_per_GPa": 1.2, "kinetic_energy_and_motion": "Ag 94%"}, {"frequency_cm-1": 80, "symmetry": "B", "allowed_in": "Raman and infrared", "gruneisen_parameter": 1.0, "slope_cm-1_per_GPa": 1.2, "kinetic_energy_and_motion": "Ag 42%, S 31%, Mg 18%"}, {"frequency_cm-1": 110, "symmetry": "E", "allowed_in": "Raman and infrared", "gruneisen_parameter": 2.0, "slope_cm-1_per_GPa": 3.4, "kinetic_energy_and_motion": "Ag 44%, S 32%, Mg 15%"}, {"frequency_cm-1": 183, "symmetry": "E", "allowed_in": "Raman and infrared", "gruneisen_parameter": 1.43, "slope_cm-1_per_GPa": 4.1, "kinetic_energy_and_motion": "S 64%, Mg 16%; stretches Ag–S"}, {"frequency_cm-1": 222, "symmetry": "B", "allowed_in": "Raman and infrared", "gruneisen_parameter": 1.27, "slope_cm-1_per_GPa": 4.5, "kinetic_energy_and_motion": "S 66%, Mg 27%; stretches Ag–S"}, {"frequency_cm-1": 240, "symmetry": "E", "allowed_in": "Raman and infrared", "gruneisen_parameter": 1.17, "slope_cm-1_per_GPa": 4.5, "kinetic_energy_and_motion": "S 71%; stretches Ag–S"}, {"frequency_cm-1": 243, "symmetry": "A", "allowed_in": "Raman", "gruneisen_parameter": 1.45, "slope_cm-1_per_GPa": 5.6, "kinetic_energy_and_motion": "S 100%; bends SiS₄ groups"}, {"frequency_cm-1": 255, "symmetry": "B", "allowed_in": "Raman and infrared", "gruneisen_parameter": 0.51, "slope_cm-1_per_GPa": 2.1, "kinetic_energy_and_motion": "S 79%, Si 17%; bends SiS₄ groups"}, {"frequency_cm-1": 257, "symmetry": "A", "allowed_in": "Raman", "gruneisen_parameter": 1.38, "slope_cm-1_per_GPa": 5.6, "kinetic_energy_and_motion": "S 100%; turns SiS₄ groups"}, {"frequency_cm-1": 349, "symmetry": "E", "allowed_in": "Raman and infrared", "gruneisen_parameter": 1.59, "slope_cm-1_per_GPa": 8.8, "kinetic_energy_and_motion": "Mg 48%, S 48%; stretches Mg–S"}, {"frequency_cm-1": 351, "symmetry": "B", "allowed_in": "Raman and infrared", "gruneisen_parameter": 1.72, "slope_cm-1_per_GPa": 9.6, "kinetic_energy_and_motion": "S 51%, Mg 47%; stretches Mg–S"}, {"frequency_cm-1": 396, "symmetry": "A", "allowed_in": "Raman", "gruneisen_parameter": 0.9, "slope_cm-1_per_GPa": 5.7, "kinetic_energy_and_motion": "S 100%; stretches Si–S symmetrically"}, {"frequency_cm-1": 492, "symmetry": "B", "allowed_in": "Raman and infrared", "gruneisen_parameter": 0.94, "slope_cm-1_per_GPa": 7.3, "kinetic_energy_and_motion": "Si 62%, S 37%; stretches Si–S antisymmetrically"}, {"frequency_cm-1": 497, "symmetry": "E", "allowed_in": "Raman and infrared", "gruneisen_parameter": 1.0, "slope_cm-1_per_GPa": 7.9, "kinetic_energy_and_motion": "Si 63%, S 37%; stretches Si–S antisymmetrically"}], "bulk_modulus_GPa": 63, "percent_change_of_axes_for_1_percent_of_volume": {"a": 0.32, "c": 0.37}}, "structure": {"cell": {"a": 5.714, "c": 10.617}, "sites": [["Ag", "2a", 0, 0, 0], ["Ag", "2c", 0, 0.5, 0.25], ["Mg", "2b", 0, 0, 0.5], ["Si", "2d", 0, 0.5, 0.75], ["S", "8g", 0.2088, 0.276, 0.6348]], "relaxed_in": "r²SCAN", "starting_structure": "a calculated one from the Alexandria database"}, "ground_state": {"method": "r²SCAN", "program": "dft", "energy_above_hull_meV_per_atom": 6, "magnetic_order": "none"}, "notes_on_the_results": {"notes": ["A separate calculation of its harmonic spectrum, by frozen waves, found no imaginary mode at its own wavevectors."]}, "run_times": {"this_property": ["r²SCAN relaxation in a fixed cell, 7 runs (8 atoms, 245 k-points): from 7 s (1 step) to 20 s (3 steps) on 16 vCPUs (Intel Xeon), summing to 85 s.", "r²SCAN DFPT Γ-point phonons with their ground state, 3 runs (8 atoms, 5×5×5 k-mesh): 26 to 38 s each on 16 vCPUs (Intel Xeon), summing to 1.7 min.", "Together these used 50 vCPU-minutes."]}}